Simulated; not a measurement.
{"formula": "LaGdO2I2", "space_group": "P4mm", "property": "effective masses", "method": {"name": "r²SCAN+rVV10 without spin–orbit coupling or phonons, as the bare bands' conductivity masses, averaged over each edge's carriers at 300 K", "program": "The DFT code and BoltzTraP2 26.3.1"}, "notes": ["A carrier's mass is the harmonic mean over directions.", "The distance to the next band is the least at one k-point, among the states within 0.1 eV of the edge.", "Spin–orbit coupling on its heavy atoms can change the masses markedly.", "The moments are held in their order, which a real crystal may have lost at 300 K. Another order, even of nearly the same energy, can halve or double a heavy mass.", "Values are capped at 50 mₑ. A heavier mass is only rough, and the interpolation's noise can make it far too light.", "The remaining notes are on the crystal's structure and ground state.", "The gap in r²SCAN+rVV10 is typically 20 to 30% too narrow, by our tests.", "With spin–orbit coupling a gap in r²SCAN+rVV10 is usually too narrow, so it needn't be nearer the real one than the gap without.", "r²SCAN+rVV10 can choose the wrong magnetic order, or give one to a crystal that really has none."], "caution": "Some of these results are doubtful; see the notes after them.", "structure": {"cell": {"a": 4.054, "c": 9.202}, "sites": [["La", "1a", 0, 0, 0], ["Gd", "1b", 0.5, 0.5, 0.2514], ["O", "2c", 0.5, 0, 0.1334], ["I", "1a", 0, 0, 0.4533], ["I", "1b", 0.5, 0.5, 0.7931]], "relaxed_in": "r²SCAN+rVV10", "starting_structure": "a calculated one from the Open Quantum Materials Database"}, "values": {"electron_mass_mₑ": 44, "electron_masses_by_direction_mₑ": {"in the ab plane": "over 50", "along c": 34}, "electron_density_of_states_mass_mₑ": 17, "effective_density_of_conduction_states_at_300_K_per_cm3": 1.8e+21, "distance_to_the_next_conduction_band_of_its_spin_eV": 0.02, "hole_mass_mₑ": 0.91, "hole_masses_by_direction_mₑ": {"in the ab plane": 0.71, "along c": 2.0}, "hole_density_of_states_mass_mₑ": 4.6, "effective_density_of_valence_states_at_300_K_per_cm3": 2.5e+20, "distance_to_the_next_valence_band_of_its_spin_eV": 0.0}, "ground_state": {"method": "r²SCAN+rVV10", "program": "dft", "energy_above_hull_meV_per_atom": 13, "magnetic_order": "antiferromagnetic"}, "notes_on_the_results": {"notes": ["Electrons: 52 mₑ in the ab plane and 33.8 along c, with a harmonic mean of 43.8. Their density-of-states mass, with all bands and valleys, is 17.3 mₑ. At the edge's own wavevector, the next band of its spin lies 0.08 eV higher. Among the states within 0.1 eV of the edge, that vertical distance falls to about 0.02 eV.", "Two bands of one spin meet at the valence top, to within 5 meV.", "The conduction bottom is probably gadolinium's empty 4f level, as it chiefly was in 161 of the 162 similar crystals with such heavy electrons whose edges we analysed. The electrons' masses then depend strongly on where that level falls, and in one repeat a second code's was nearly three times as heavy.", "The magnetic cell is twice as large as the crystal's primitive cell. That folds the bands, so the next band can be the same one, brought from another wavevector."], "on_the_method": {"known_error": "We have no test on magnets or on bands as narrow as its electrons', whose masses depend strongly on the functional, and whose real carriers often hop as small polarons."}}, "run_times": {"this_property": ["r²SCAN+rVV10 single point with band energies, 7 runs (12 atoms, 128 k-points, spin-polarised): from 10 s (bands at 1 k-point) to 2.4 min (bands at 320 k-points) on 16 vCPUs (Intel Xeon), summing to 7.7 min.", "BoltzTraP2, band interpolation and Boltzmann transport (12 atoms, 28 bands, 508 irreducible k-points): 37 s on 4 vCPUs (AMD EPYC).", "Together these used 2.1 vCPU-hours."]}}